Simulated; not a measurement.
{"formula": "LiUO2(AsO4)", "space_group": "P-1", "property": "relaxed structure and formation energy", "method": {"name": "r²SCAN", "program": "dft", "known_error": "On compounds of Pa to Cm in our tests, with or without rVV10, it missed over 50 measured formation enthalpies by 0.07 to 0.08 eV per atom and 147 volumes by 2.2% on average. Its competing phases and elements may have used any of our builds. Put on one zero, their energies agreed within 0.13 meV per atom in nine of ten, but about one magnetic run in fifty ended in another state."}, "notes": ["DFT took every step of the relaxation. No distortion of lower symmetry was looked for, except any that an order of spins or orbitals brings, so the crystal may be unstable against one.", "The values with spin–orbit coupling rest on a further run, with no atom moved. All the others leave it out. With Pa to Cm we haven't tested the coupling's effect on the formation energy against measurement, and it can differ much between functionals and between programs.", "The hull is built from a list of measured and predicted phases of these elements, in the same method. Most of those were relaxed by a learned potential and then loosely by DFT, which in a few left the potential's cell as it was.", "In our tests the cohesive energies of Th to Cm missed by up to 1 eV per atom.", "A label such as Li1 counts that element's sites, in the structure's order.", "The formation energy is relative to bcc Li, α-U, black As (not its usual form) and O₂ molecules.", "The relaxed crystal is itself among the listed phases, one from the Materials Project.", "Uranium has no stable isotope, so this crystal is radioactive.", "Where empty 5f levels set the gap, that in r²SCAN can be far narrower than a hybrid functional's, and we haven't tested it against measurement.", "With spin–orbit coupling a gap in r²SCAN is usually too narrow, so it needn't be nearer the real one than the gap without."], "caution": "Some of these results are doubtful; see the notes after them.", "values": {"formation_energy_eV_per_atom": -2.412, "energy_above_hull_meV_per_atom": 0, "cohesive_energy_eV_per_atom": 5.41, "band_gap_eV": 2.68, "gap_is_direct": true, "least_direct_gap_eV": 2.68, "density_g_per_cm3": 5.48, "volume_Å3_per_atom": 14.0, "magnetic_order": "none", "formation_energy_with_spin_orbit_eV_per_atom": -2.423, "band_gap_with_spin_orbit_eV": 2.39, "least_direct_gap_with_spin_orbit_eV": 2.4, "dimensions_of_bonding": 3, "is_polar": false, "nearest_neighbours_Å": {"As–O": 1.68, "U–O": 1.77, "Li–O": 1.92}, "neighbours": {"Li1": "6 O (4 at 1.92 to 2.17 and 2 at 2.75 to 2.78 Å) [1 more O at 3.23 Å]", "Li2": "5 O (4 at 1.99 to 2.05 and 1 at 2.81 Å) [1 more O at 3.05 Å]", "U1": "6 O (2 at 1.77 to 1.79 and 4 at 2.30 to 2.33 Å, the nearest two 179° apart) [UO₆ octahedron, uneven bonds, angles 84 to 101°]", "U2": "7 O (2 at 1.80 and 5 at 2.21 to 2.70 Å, the nearest two 178° apart)", "As1 and As2": "4 O at 1.68 to 1.70 Å [AsO₄ tetrahedron, angles 99 to 113°]", "O1 and O2": "1 U at 1.80 Å and 1 Li at 1.99 to 2.00 Å", "O3, O6, O7, O8 and O10": "1 As at 1.69 to 1.70 Å, 1 Li at 2.03 to 2.17 Å and 1 U at 2.30 to 2.40 Å", "O4": "1 U at 1.79 Å and 2 Li at 2.75 and 2.78 Å", "O5": "1 U at 1.77 Å and 1 Li at 2.81 Å", "O9": "1 As at 1.68 Å, 1 Li at 1.92 Å and 1 U at 2.44 Å", "O11": "1 As at 1.68 Å and 1 U at 2.21 Å", "O12": "1 As at 1.69 Å and 2 U at 2.32 and 2.70 Å"}, "shortest_distances_of_other_pairs_Å": {"Li–As": 3.1, "Li–U": 3.4}, "lowest_mixture_of_other_formulas": [{"formula": "Li3U7O15(AsO4)5", "space_group": "Pmm2", "share_of_atoms": 0.794, "formation_energy_eV_per_atom": -2.527, "structure_is_from": "the Materials Project"}, {"formula": "Li3AsO4", "space_group": "Pmn2_1", "share_of_atoms": 0.127, "formation_energy_eV_per_atom": -2.087, "structure_is_from": "the Materials Project"}, {"formula": "LiAsO3", "space_group": "R-3", "share_of_atoms": 0.079, "formation_energy_eV_per_atom": -1.716, "structure_is_from": "the Materials Project"}], "energy_above_that_mixture_meV_per_atom": -5}, "structure": {"cell": {"a": 5.13, "b": 10.116, "c": 11.156, "alpha": 65.22, "beta": 76.4, "gamma": 75.86}, "sites": [["Li", "2i", 0.0422, 0.4077, 0.208], ["Li", "2i", 0.0447, 0.8793, 0.267], ["U", "2i", -0.0017, 0.2212, 0.0198], ["U", "2i", 0.482, 0.2974, 0.4835], ["As", "2i", 0.432, 0.6071, 0.2301], ["As", "2i", 0.4337, 0.0837, 0.2832], ["O", "2i", 0.1573, 0.2726, 0.5878], ["O", "2i", 0.1894, 0.6826, 0.6168], ["O", "2i", 0.2157, 0.7583, 0.1514], ["O", "2i", 0.2259, 0.6192, 0.9646], ["O", "2i", 0.2275, 0.064, 0.0055], ["O", "2i", 0.2301, 0.2153, 0.1754], ["O", "2i", 0.2423, 0.9395, 0.7956], ["O", "2i", 0.2495, 0.3906, 0.8556], ["O", "2i", 0.3218, 0.4484, 0.2697], ["O", "2i", 0.3225, 0.9196, 0.3469], ["O", "2i", 0.4224, 0.1408, 0.4054], ["O", "2i", 0.4341, 0.5943, 0.3861]], "relaxed_in": "r²SCAN", "before_relaxation": {"source": "a calculated one from the Materials Project", "space_group": "P-1", "cell": {"a": 5.236, "b": 10.291, "c": 11.212, "alpha": 65.09, "beta": 76.78, "gamma": 76.48}, "sites": [["Li", "2i", 0.0417, 0.4075, 0.2053], ["Li", "2i", 0.0458, 0.8768, 0.2688], ["U", "2i", 0.0013, 0.2196, 0.0207], ["U", "2i", 0.482, 0.298, 0.4823], ["As", "2i", 0.4339, 0.6083, 0.2285], ["As", "2i", 0.4386, 0.082, 0.2835], ["O", "2i", 0.1585, 0.2727, 0.5865], ["O", "2i", 0.1917, 0.68, 0.6188], ["O", "2i", 0.2148, 0.7578, 0.1493], ["O", "2i", 0.2161, 0.6216, 0.9613], ["O", "2i", 0.2256, 0.0634, 0.0046], ["O", "2i", 0.2324, 0.2121, 0.1751], ["O", "2i", 0.2385, 0.9393, 0.7956], ["O", "2i", 0.2498, 0.3871, 0.8591], ["O", "2i", 0.3244, 0.4481, 0.2698], ["O", "2i", 0.3277, 0.9169, 0.3494], ["O", "2i", 0.424, 0.1424, 0.4059], ["O", "2i", 0.4358, 0.596, 0.3865]]}}, "notes_on_the_results": {"notes": ["Through its 6 O, Li1 shares edges with 1 Li and 2 U, and corners with 2 U and 3 As. Through its 5 O, Li2 shares an edge with 1 U, and corners with 3 U and 3 As. Through its 6 O, U1 shares edges with 3 Li, and corners with 1 Li and 4 As. Through its 7 O, U2 shares edges with 1 U and 1 As, and corners with 4 Li and 3 As. Through its 4 O, As1 shares an edge with 1 U, and corners with 3 Li and 3 U. Through its 4 O, As2 shares corners with 3 Li and 4 U.", "Started from a learned potential's guess instead, DFT ends with 36 of the 36 atoms over 0.15 Å from the places that are given, by up to 1.00 Å for O, in a cell that is strained by up to 18%. That is 91 meV lower for all 36 atoms together, though on another k-mesh.", "Another structure of this formula, one from the Materials Project in space group P-1 too, lies 2 meV per atom below the crystal, which counts as a tie, and its volume is about 4% larger.", "No moments survive from a start with parallel spins.", "The band gap is direct, at the zone-boundary point k = (0.5, 0, 0.5). The conduction bands are as low at the zone-boundary point k = (0.5, 0.5, 0), to within 0.01 eV. Here k is in the reciprocal axes of the conventional cell.", "Its band edges weren't searched for again with spin–orbit coupling, so its gap with that may be too wide."]}, "run_times": {"relaxation_and_ground_state": ["The learned potential PET-OMat, first guess at the structure, which DFT may not use (36 atoms): 13 s on 4 vCPUs (Intel Xeon).", "r²SCAN single point, 3 runs (36 atoms): from 18 s (16 k-points, spin-polarised) to 29 s (84 k-points) on 16 vCPUs (AMD EPYC), summing to 65 s.", "r²SCAN single point (36 atoms, 12 k-points): 20 s on 4 vCPUs (AMD EPYC).", "r²SCAN relaxation, 5 runs (36 atoms): from 73 s (24 k-points, 6 steps) to 1.9 min (16 k-points, 10 steps) on 16 vCPUs (AMD EPYC), summing to 7.6 min.", "r²SCAN single point with band energies, 3 runs (36 atoms, 24 k-points): from 20 s (bands at 30 k-points) to 29 s (bands at 81 k-points) on 16 vCPUs (AMD EPYC), summing to 75 s.", "r²SCAN+SOC single point with band energies (36 atoms, 12 k-points, bands at 13 k-points): 38 s on 16 vCPUs (AMD EPYC).", "Together these used 2.9 vCPU-hours."]}}